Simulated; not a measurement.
{"formula": "Cs2NaGeSb2", "space_group": "Ibam", "property": "optical response and colour of a metal", "method": {"name": "r²SCAN+rVV10", "program": "dft", "known_error": "In our tests on 21 metals, its reflectance near 633 nm missed the measured one by 4 percentage points in the median, but by 19 to 28 in copper, TiN and AuAl₂, and in an earlier test by 38 in VN."}, "notes": ["The spectrum is that of independent particles, without local fields or spin–orbit coupling. The free electrons' damping isn't calculated, but taken as 0.1 eV. The transitions between bands are smeared by 0.1 eV, and their lifetimes, which would smooth peaks and dips, are left out.", "A reflectance is a flat surface's at normal incidence, and the colour is that of its mirror reflection in daylight. They and ε are means over polarisations. The film is free-standing and has that mean ε, and the sunlight is AM1.5G. The sphere is far smaller than the wavelength, and a value for a range is a mean over photon energy. The dip is the lowest clear local minimum from 390 to 750 nm, and its place is only rough.", "The lowest plasmon is taken as the first energy at which ε₁ rises through zero with an ε₂ under 2, or under 5 if that zero is sharp. The strongest peak of energy loss can lie far higher."], "structure": {"cell": {"a": 7.376, "b": 16.755, "c": 7.213}, "sites": [["Cs", "8j", 0.232, 0.1712, 0], ["Na", "4a", 0, 0, 0.25], ["Ge", "4b", 0.5, 0, 0.25], ["Sb", "8j", 0.2118, 0.4103, 0]], "relaxed_in": "r²SCAN+rVV10", "starting_structure": "a calculated one from the Alexandria database"}, "values": {"unscreened_plasma_energy_of_free_electrons_eV": 1.74, "least_unscreened_plasma_energy_over_polarisations_eV": 0.32, "polarisation_of_plasmon_and_onset": "along c", "lowest_plasmon_eV": 0.77, "interband_onset_eV": 1.32, "width_of_clear_window_above_plasmon_eV": 0.55, "reflectance_percent": {"450 nm": 34, "550 nm": 33, "633 nm": 30, "650 nm": 28}, "permittivity_at_633_nm": {"ε1": 9.8, "ε2": 6.5}, "dip_in_reflectance": {"wavelength_nm": 660, "reflectance_percent": 28}, "interband_ε2": {"0.5 eV": 0.15, "0.75 eV": 0.11, "1 eV": 0.65, "1.25 eV": 2.2, "1.5 eV": 9.5, "2 eV": 7.3, "3 eV": 9.7, "5 eV": 7.6}, "colour_CIELAB": {"L*": 64, "a*": -1, "b*": -2, "C*": 3}, "sunlight_absorbed_by_an_opaque_piece_percent": 66, "daylight_through_a_10_nm_film_percent": 43, "width_of_hyperbolic_range_eV": 0.41, "absorption_of_a_small_sphere_in_water_um2_per_um3": {"400 to 700 nm": 11, "700 to 1350 nm": 3.1}, "mean_interband_ε2_from_800_to_2500_nm": 2.2}, "ground_state": {"method": "r²SCAN+rVV10", "program": "dft", "energy_above_hull_meV_per_atom": 36, "magnetic_order": "none"}, "notes_on_the_results": {"notes": ["The free electrons' plasma energy is 1.74 eV (1.3 along a, 0.3 along b and 2.7 along c). The plasmon is given for light polarised along c, where the crystal conducts best. With the transitions between bands, the lowest plasmon lies at 0.77 eV, where that polarisation's ε₁ rises through zero and ε₂, with the free electrons' part, is 1.7. By axis, the lowest plasmons are: none under 8 eV (a zero at 0.39 eV is too damped) along a, none under 8 eV along b and 0.77 eV along c.", "Up to 8 eV, the mean ε₂ of the transitions between bands has local peaks of 9.8 at 1.6 eV, 9.8 at 2.2 eV and 11 at 3.3 eV. For light polarised along c, the ε₂ of the transitions between bands first reaches 1 at 1.32 eV. It stays under 1 from the plasmon up to 1.32 eV, which is a clear window of 0.55 eV.", "At 633 nm, by axis, ε is 5.4 + 3.4i along a, 6.7 + 4.7i along b and 17 + 11i along c. Depending on the polarisation, it reflects 21% along a, 25% along b and 43% along c, a contrast of 22 points.", "Between 0.5 and 5 eV, a small sphere of it in water absorbs with its most prominent peak at 0.69 eV, where its cross-section for each volume is 11 μm² per μm³ and ε is −3.3 + 2.2i for the polarisation that absorbs most. By 5 eV that cross-section has risen further, to 66. The sphere's plasmon needs ε₁ near −3.5 and a small ε₂.", "From 0.3 eV, the lowest energy that is looked at, to 0.71 eV the crystal is hyperbolic: ε₁ is negative for one polarisation and positive for another, and in both larger in size than ε₂. The loss matters least at 0.45 eV, where ε is 2.4 + 2.1i along a, 9.2 + 0.31i along b and −23 + 7.7i along c. Its upper end is set by the negative ε₁, and just beyond it ε is −2.0 + 2.0i along c."]}, "run_times": {"this_property": ["r²SCAN+rVV10 single point with independent-particle optics (12 atoms, 147 k-points, 189 bands, k·p interpolation between the k-points): 72 s on 16 vCPUs (Intel Xeon)."]}}